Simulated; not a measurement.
{"formula": "NiRhSe6", "space_group": "P-1", "property": "relaxed structure and formation energy", "method": {"name": "r²SCAN", "program": "dft", "known_error": "On compounds other than oxides and halides in our tests, it missed measured formation enthalpies by 0.06 eV per atom and volumes by 1.6% on average. Its competing phases and elements may have used any of our builds. Put on one zero, their energies agreed within 0.13 meV per atom in nine of ten, but about one magnetic run in fifty ended in another state."}, "notes": ["The hull is built from a list of measured and predicted phases of these elements, in the same method. Most of those were relaxed by a learned potential and then loosely by DFT, which in a few left the potential's cell as it was.", "In our tests the cohesive energies of 22 transition metals missed by 0.4 eV per atom on average, and a compound carries its elements' errors in proportion.", "A label such as Se1 counts that element's sites, in the structure's order.", "The formation energy is relative to ferromagnetic fcc Ni, fcc Rh and trigonal Se.", "Our list of phases has no other structure of this formula, so none was compared.", "Its gap is called direct or indirect in the zone of the magnetic cell, which is twice as large as the crystal's primitive cell and folds its bands.", "r²SCAN can choose the wrong magnetic order, or give one to a crystal that really has none."], "caution": "Some of these results are doubtful; see the notes after them.", "structure": {"cell": {"a": 5.79, "b": 5.815, "c": 5.981, "alpha": 100.57, "beta": 110.82, "gamma": 91.37}, "sites": [["Ni", "1a", 0, 0, 0], ["Rh", "1e", 0.5, 0.5, 0], ["Se", "2i", 0.0643, 0.3411, 0.8799], ["Se", "2i", 0.3215, 0.8622, 0.8794], ["Se", "2i", 0.4433, 0.3425, 0.5658]], "relaxed_in": "r²SCAN", "before_relaxation": {"source": "a calculated one from the Alexandria database", "space_group": "P-1", "cell": {"a": 5.814, "b": 5.875, "c": 6.023, "alpha": 101.74, "beta": 110.6, "gamma": 91.51}, "sites": [["Ni", "1a", 0, 0, 0], ["Rh", "1e", 0.5, 0.5, 0], ["Se", "2i", 0.0611, 0.3367, 0.8752], ["Se", "2i", 0.3211, 0.8583, 0.8783], ["Se", "2i", 0.4567, 0.3386, 0.5684]]}}, "values": {"formation_energy_eV_per_atom": -0.248, "energy_above_hull_meV_per_atom": 83, "cohesive_energy_eV_per_atom": 3.41, "band_gap_eV": 0.31, "gap_is_direct": false, "least_direct_gap_eV": 0.49, "density_g_per_cm3": 5.73, "volume_Å3_per_atom": 23.02, "magnetic_order": "antiferromagnetic", "kind_of_order_is_decided_in_this_method": true, "net_moment_μB_per_formula_unit": 0.0, "dimensions_of_bonding": 3, "is_polar": false, "nearest_neighbours_Å": {"Ni–Se": 2.29, "Se–Se": 2.29, "Rh–Se": 2.47}, "neighbours": {"Ni": "4 Se (2 at 2.29 and 2 at 2.33 Å) [NiSe₄ square]", "Rh": "6 Se (2 at 2.47, 2 at 2.48 and 2 at 2.49 Å) [RhSe₆ octahedron, angles 85 to 95°]", "Se1": "1 Ni at 2.29 Å, 1 Se at 2.43 Å and 1 Rh at 2.47 Å", "Se2": "1 Ni at 2.33 Å, 1 Se at 2.41 Å and 1 Rh at 2.48 Å", "Se3": "1 Se at 2.29 Å and 1 Rh at 2.49 Å (Se–Se–Rh 105°)"}, "lowest_mixture_of_other_formulas": [{"formula": "Rh3Se8", "space_group": "R-3", "share_of_atoms": 0.458, "formation_energy_eV_per_atom": -0.457, "structure_is_from": "the Materials Project"}, {"formula": "NiSe2", "space_group": "Pa-3", "share_of_atoms": 0.375, "formation_energy_eV_per_atom": -0.325, "structure_is_from": "the Materials Project"}, {"formula": "Se", "share_of_atoms": 0.167}], "energy_above_that_mixture_meV_per_atom": 83}, "notes_on_the_results": {"notes": ["DFT reaches this structure both by itself and after a learned potential has taken the relaxation's first steps. No distortion of lower symmetry was looked for, except any that an order of spins or orbitals brings, so the crystal may be unstable against one.", "Through its 4 Se, Ni shares corners with 4 Rh. Through its 6 Se, Rh shares corners with 4 Ni.", "In r²SCAN, a gap as narrow as this crystal's is often half the real one, or less."]}, "run_times": {"relaxation_and_ground_state": ["The learned potential PET-OMat, first guess at the structure, which DFT may not use (8 atoms): 9 s on 4 vCPUs (AMD EPYC).", "r²SCAN single point, 2 runs (8 atoms, 48 k-points, spin-polarised): 15 s each on 4 vCPUs (AMD EPYC).", "r²SCAN single point, 24 runs: from 7 s (8 atoms, 280 k-points, light settings) to 58 s (16 atoms, 144 k-points, spin-polarised, light settings) on 16 vCPUs (AMD EPYC), summing to 13 min.", "r²SCAN relaxation, 4 runs (spin-polarised): from 18 s (8 atoms, 96 k-points, 5 steps) to 92 s (16 atoms, 270 k-points, 6 steps) on 16 vCPUs (AMD EPYC), summing to 3.0 min.", "r²SCAN single point with band energies, 3 runs (16 atoms, 270 k-points, spin-polarised): from 63 s (bands at 60 k-points) to 1.9 min (bands at 213 k-points) on 16 vCPUs (AMD EPYC), summing to 4.2 min.", "Together these used 5.3 vCPU-hours."]}}